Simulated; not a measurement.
{"formula": "Gd2TiO5", "space_group": "Pnma", "property": "shifts of the vibrations at Γ with pressure", "method": {"name": "harmonic modes at Γ, from force constants by displacements in r²SCAN, in cells with 2% less and more volume, with the shape and atoms relaxed, in the same magnetic order", "program": "The DFT code, with our own scripts for the modes and their slopes", "known_error": "We haven't tested a magnet's slopes against measurement, but in 14 insulators without moments, half of 62 measured slopes, all under 10 cm⁻¹ per GPa, were met within 0.4."}, "notes": ["A Grüneisen parameter is −d ln ν/d ln V, and a slope is that times the frequency over the bulk modulus, both at zero pressure and 0 K.", "In our tests, two codes' Grüneisen parameters differed by up to 0.15 for lines above 170 cm⁻¹, and mostly by up to 0.4 for those from 90 to 150, and none under 90 was compared. For a line near 90 cm⁻¹ that pressure softens fast, they were −5.9 and −4.4.", "Polar modes are taken at their transverse frequencies.", "The remaining notes are on the crystal's structure and ground state.", "In a wide-gap oxide of Ti, V, Nb, Ta, Mo or W, the gap in r²SCAN is typically 0 to 15% below the measured edge of absorption, by our tests.", "r²SCAN can choose the wrong magnetic order, or give one to a crystal that really has none."], "caution": "The crystal's structure or ground state is in some doubt; see the notes after the results.", "values": {"highest_mode_slope_cm-1_per_GPa": 4.1, "highest_mode_gruneisen_parameter": 0.67, "least_gruneisen_parameter_of_modes_from_50_cm-1": -1.3, "modes": [{"frequency_cm-1": 72, "symmetry": "Ag", "allowed_in": "Raman", "gruneisen_parameter": 0.0, "slope_cm-1_per_GPa": 0.0, "kinetic_energy_and_motion": "Gd 64%, Ti 18%, O 17%"}, {"frequency_cm-1": 73, "symmetry": "B2g", "allowed_in": "Raman", "gruneisen_parameter": -1.3, "slope_cm-1_per_GPa": -0.7, "kinetic_energy_and_motion": "Gd 74%, O 20%"}, {"frequency_cm-1": 77, "symmetry": "Ag", "allowed_in": "Raman", "gruneisen_parameter": 1.2, "slope_cm-1_per_GPa": 0.7, "kinetic_energy_and_motion": "Gd 81%"}, {"frequency_cm-1": 83, "symmetry": "Au", "allowed_in": "neither Raman nor infrared", "gruneisen_parameter": 0.9, "slope_cm-1_per_GPa": 0.5, "kinetic_energy_and_motion": "Gd 90%"}, {"frequency_cm-1": 84, "symmetry": "B3g", "allowed_in": "Raman", "gruneisen_parameter": 1.5, "slope_cm-1_per_GPa": 0.9, "kinetic_energy_and_motion": "Gd 86%"}, {"frequency_cm-1": 86, "symmetry": "B1g", "allowed_in": "Raman", "gruneisen_parameter": 0.3, "slope_cm-1_per_GPa": 0.2, "kinetic_energy_and_motion": "Gd 75%"}, {"frequency_cm-1": 86, "symmetry": "B1u", "allowed_in": "infrared", "gruneisen_parameter": 0.9, "slope_cm-1_per_GPa": 0.5, "kinetic_energy_and_motion": "Gd 87%"}, {"frequency_cm-1": 98, "symmetry": "B3u", "allowed_in": "infrared", "gruneisen_parameter": 1.6, "slope_cm-1_per_GPa": 1.1, "kinetic_energy_and_motion": "Gd 95%"}, {"frequency_cm-1": 101, "symmetry": "Au", "allowed_in": "neither Raman nor infrared", "gruneisen_parameter": 0.7, "slope_cm-1_per_GPa": 0.5, "kinetic_energy_and_motion": "Gd 94%"}, {"frequency_cm-1": 105, "symmetry": "Ag", "allowed_in": "Raman", "gruneisen_parameter": 1.3, "slope_cm-1_per_GPa": 0.9, "kinetic_energy_and_motion": "Gd 91%"}, {"frequency_cm-1": 105, "symmetry": "B1g", "allowed_in": "Raman", "gruneisen_parameter": 1.4, "slope_cm-1_per_GPa": 1.1, "kinetic_energy_and_motion": "Gd 95%"}, {"frequency_cm-1": 107, "symmetry": "B2u", "allowed_in": "infrared", "gruneisen_parameter": 1.0, "slope_cm-1_per_GPa": 0.8, "kinetic_energy_and_motion": "Gd 93%"}, {"frequency_cm-1": 110, "symmetry": "B3g", "allowed_in": "Raman", "gruneisen_parameter": 1.1, "slope_cm-1_per_GPa": 0.8, "kinetic_energy_and_motion": "Gd 92%"}, {"frequency_cm-1": 112, "symmetry": "B3u", "allowed_in": "infrared", "gruneisen_parameter": 1.5, "slope_cm-1_per_GPa": 1.2, "kinetic_energy_and_motion": "Gd 76%"}, {"frequency_cm-1": 115, "symmetry": "B1u", "allowed_in": "infrared", "gruneisen_parameter": -0.1, "slope_cm-1_per_GPa": -0.1, "kinetic_energy_and_motion": "Gd 69%, O 24%"}, {"frequency_cm-1": 126, "symmetry": "B2g", "allowed_in": "Raman", "gruneisen_parameter": 1.8, "slope_cm-1_per_GPa": 1.6, "kinetic_energy_and_motion": "Gd 90%"}, {"frequency_cm-1": 137, "symmetry": "B3u", "allowed_in": "infrared", "gruneisen_parameter": 1.6, "slope_cm-1_per_GPa": 1.5, "kinetic_energy_and_motion": "Gd 72%, O 23%"}, {"frequency_cm-1": 141, "symmetry": "B2g", "allowed_in": "Raman", "gruneisen_parameter": 1.2, "slope_cm-1_per_GPa": 1.2, "kinetic_energy_and_motion": "Gd 76%, O 16%"}, {"frequency_cm-1": 157, "symmetry": "B2g", "allowed_in": "Raman", "gruneisen_parameter": 1.4, "slope_cm-1_per_GPa": 1.5, "kinetic_energy_and_motion": "Gd 87%"}, {"frequency_cm-1": 157, "symmetry": "Au", "allowed_in": "neither Raman nor infrared", "gruneisen_parameter": 1.8, "slope_cm-1_per_GPa": 2.0, "kinetic_energy_and_motion": "Ti 83%"}, {"frequency_cm-1": 158, "symmetry": "B3g", "allowed_in": "Raman", "gruneisen_parameter": 1.9, "slope_cm-1_per_GPa": 2.1, "kinetic_energy_and_motion": "Ti 76%"}, {"frequency_cm-1": 161, "symmetry": "B1u", "allowed_in": "infrared", "gruneisen_parameter": 2.3, "slope_cm-1_per_GPa": 2.6, "kinetic_energy_and_motion": "Gd 91%"}, {"frequency_cm-1": 164, "symmetry": "Ag", "allowed_in": "Raman", "gruneisen_parameter": 0.9, "slope_cm-1_per_GPa": 1.0, "kinetic_energy_and_motion": "O 48%, Gd 40%"}, {"frequency_cm-1": 167, "symmetry": "B2u", "allowed_in": "infrared", "gruneisen_parameter": 1.8, "slope_cm-1_per_GPa": 2.1, "kinetic_energy_and_motion": "Ti 69%, Gd 23%"}, {"frequency_cm-1": 169, "symmetry": "B1g", "allowed_in": "Raman", "gruneisen_parameter": 1.9, "slope_cm-1_per_GPa": 2.3, "kinetic_energy_and_motion": "Ti 68%, Gd 25%"}, {"frequency_cm-1": 187, "symmetry": "B3u", "allowed_in": "infrared", "gruneisen_parameter": 1.62, "slope_cm-1_per_GPa": 2.1, "kinetic_energy_and_motion": "O 45%, Gd 40%"}, {"frequency_cm-1": 188, "symmetry": "Ag", "allowed_in": "Raman", "gruneisen_parameter": 1.88, "slope_cm-1_per_GPa": 2.5, "kinetic_energy_and_motion": "Gd 64%, O 26%"}, {"frequency_cm-1": 195, "symmetry": "B1u", "allowed_in": "infrared", "gruneisen_parameter": 0.87, "slope_cm-1_per_GPa": 1.2, "kinetic_energy_and_motion": "O 61%, Gd 32%"}, {"frequency_cm-1": 209, "symmetry": "B2g", "allowed_in": "Raman", "gruneisen_parameter": 0.73, "slope_cm-1_per_GPa": 1.1, "kinetic_energy_and_motion": "Gd 46%, O 40%"}, {"frequency_cm-1": 218, "symmetry": "B1u", "allowed_in": "infrared", "gruneisen_parameter": 1.41, "slope_cm-1_per_GPa": 2.2, "kinetic_energy_and_motion": "O 50%, Ti 31%, Gd 19%"}, {"frequency_cm-1": 225, "symmetry": "B3u", "allowed_in": "infrared", "gruneisen_parameter": 1.78, "slope_cm-1_per_GPa": 2.8, "kinetic_energy_and_motion": "O 49%, Gd 29%, Ti 23%"}, {"frequency_cm-1": 227, "symmetry": "B2g", "allowed_in": "Raman", "gruneisen_parameter": 1.19, "slope_cm-1_per_GPa": 1.9, "kinetic_energy_and_motion": "O 68%, Ti 22%"}, {"frequency_cm-1": 230, "symmetry": "Ag", "allowed_in": "Raman", "gruneisen_parameter": 1.98, "slope_cm-1_per_GPa": 3.2, "kinetic_energy_and_motion": "O 62%, Gd 20%, Ti 17%"}, {"frequency_cm-1": 239, "symmetry": "B1u", "allowed_in": "infrared", "gruneisen_parameter": 1.34, "slope_cm-1_per_GPa": 2.3, "kinetic_energy_and_motion": "O 63%, Ti 21%, Gd 16%"}, {"frequency_cm-1": 240, "symmetry": "Ag", "allowed_in": "Raman", "gruneisen_parameter": 2.44, "slope_cm-1_per_GPa": 4.2, "kinetic_energy_and_motion": "O 65%, Gd 19%, Ti 17%"}, {"frequency_cm-1": 255, "symmetry": "B2g", "allowed_in": "Raman", "gruneisen_parameter": 1.55, "slope_cm-1_per_GPa": 2.8, "kinetic_energy_and_motion": "O 66%, Ti 34%"}, {"frequency_cm-1": 257, "symmetry": "Ag", "allowed_in": "Raman", "gruneisen_parameter": 1.38, "slope_cm-1_per_GPa": 2.5, "kinetic_energy_and_motion": "O 78%, Gd 15%"}, {"frequency_cm-1": 258, "symmetry": "B2u", "allowed_in": "infrared", "gruneisen_parameter": 2.32, "slope_cm-1_per_GPa": 4.2, "kinetic_energy_and_motion": "O 92%"}, {"frequency_cm-1": 260, "symmetry": "Au", "allowed_in": "neither Raman nor infrared", "gruneisen_parameter": 2.33, "slope_cm-1_per_GPa": 4.3, "kinetic_energy_and_motion": "O 93%"}, {"frequency_cm-1": 267, "symmetry": "B3u", "allowed_in": "infrared", "gruneisen_parameter": 0.62, "slope_cm-1_per_GPa": 1.2, "kinetic_energy_and_motion": "O 69%, Ti 29%"}, {"frequency_cm-1": 280, "symmetry": "B2g", "allowed_in": "Raman", "gruneisen_parameter": 1.65, "slope_cm-1_per_GPa": 3.3, "kinetic_energy_and_motion": "O 74%, Ti 22%"}, {"frequency_cm-1": 285, "symmetry": "B3u", "allowed_in": "infrared", "gruneisen_parameter": 1.89, "slope_cm-1_per_GPa": 3.8, "kinetic_energy_and_motion": "O 96%"}, {"frequency_cm-1": 286, "symmetry": "B3g", "allowed_in": "Raman", "gruneisen_parameter": 2.25, "slope_cm-1_per_GPa": 4.6, "kinetic_energy_and_motion": "O 91%"}, {"frequency_cm-1": 294, "symmetry": "B1g", "allowed_in": "Raman", "gruneisen_parameter": 1.91, "slope_cm-1_per_GPa": 4.0, "kinetic_energy_and_motion": "O 98%"}, {"frequency_cm-1": 305, "symmetry": "B1u", "allowed_in": "infrared", "gruneisen_parameter": 1.57, "slope_cm-1_per_GPa": 3.4, "kinetic_energy_and_motion": "O 88%"}, {"frequency_cm-1": 309, "symmetry": "B3g", "allowed_in": "Raman", "gruneisen_parameter": 1.8, "slope_cm-1_per_GPa": 3.9, "kinetic_energy_and_motion": "O 94%"}, {"frequency_cm-1": 312, "symmetry": "B1u", "allowed_in": "infrared", "gruneisen_parameter": 1.62, "slope_cm-1_per_GPa": 3.6, "kinetic_energy_and_motion": "O 99%"}, {"frequency_cm-1": 312, "symmetry": "Au", "allowed_in": "neither Raman nor infrared", "gruneisen_parameter": 1.92, "slope_cm-1_per_GPa": 4.2, "kinetic_energy_and_motion": "O 93%"}, {"frequency_cm-1": 314, "symmetry": "B2u", "allowed_in": "infrared", "gruneisen_parameter": 2.29, "slope_cm-1_per_GPa": 5.1, "kinetic_energy_and_motion": "O 89%"}, {"frequency_cm-1": 319, "symmetry": "B2u", "allowed_in": "infrared", "gruneisen_parameter": 1.76, "slope_cm-1_per_GPa": 4.0, "kinetic_energy_and_motion": "O 92%"}, {"frequency_cm-1": 326, "symmetry": "B1g", "allowed_in": "Raman", "gruneisen_parameter": 1.71, "slope_cm-1_per_GPa": 4.0, "kinetic_energy_and_motion": "O 91%"}, {"frequency_cm-1": 331, "symmetry": "B3u", "allowed_in": "infrared", "gruneisen_parameter": 1.03, "slope_cm-1_per_GPa": 2.4, "kinetic_energy_and_motion": "O 86%"}, {"frequency_cm-1": 345, "symmetry": "B3u", "allowed_in": "infrared", "gruneisen_parameter": 0.92, "slope_cm-1_per_GPa": 2.2, "kinetic_energy_and_motion": "O 87%"}, {"frequency_cm-1": 346, "symmetry": "B3g", "allowed_in": "Raman", "gruneisen_parameter": 1.66, "slope_cm-1_per_GPa": 4.1, "kinetic_energy_and_motion": "O 91%"}, {"frequency_cm-1": 347, "symmetry": "Au", "allowed_in": "neither Raman nor infrared", "gruneisen_parameter": 2.01, "slope_cm-1_per_GPa": 5.0, "kinetic_energy_and_motion": "O 91%; stretches Ti–O"}, {"frequency_cm-1": 356, "symmetry": "B1g", "allowed_in": "Raman", "gruneisen_parameter": 1.85, "slope_cm-1_per_GPa": 4.7, "kinetic_energy_and_motion": "O 94%"}, {"frequency_cm-1": 369, "symmetry": "Ag", "allowed_in": "Raman", "gruneisen_parameter": 0.99, "slope_cm-1_per_GPa": 2.6, "kinetic_energy_and_motion": "O 98%"}, {"frequency_cm-1": 370, "symmetry": "B2g", "allowed_in": "Raman", "gruneisen_parameter": 1.22, "slope_cm-1_per_GPa": 3.2, "kinetic_energy_and_motion": "O 100%"}, {"frequency_cm-1": 377, "symmetry": "B2g", "allowed_in": "Raman", "gruneisen_parameter": 1.17, "slope_cm-1_per_GPa": 3.1, "kinetic_energy_and_motion": "O 83%"}, {"frequency_cm-1": 379, "symmetry": "Ag", "allowed_in": "Raman", "gruneisen_parameter": 1.1, "slope_cm-1_per_GPa": 2.9, "kinetic_energy_and_motion": "O 98%"}, {"frequency_cm-1": 388, "symmetry": "B1u", "allowed_in": "infrared", "gruneisen_parameter": 1.39, "slope_cm-1_per_GPa": 3.8, "kinetic_energy_and_motion": "O 77%, Ti 21%"}, {"frequency_cm-1": 389, "symmetry": "B3u", "allowed_in": "infrared", "gruneisen_parameter": 1.46, "slope_cm-1_per_GPa": 4.0, "kinetic_energy_and_motion": "O 91%"}, {"frequency_cm-1": 420, "symmetry": "B1g", "allowed_in": "Raman", "gruneisen_parameter": 1.0, "slope_cm-1_per_GPa": 3.0, "kinetic_energy_and_motion": "O 98%"}, {"frequency_cm-1": 423, "symmetry": "Au", "allowed_in": "neither Raman nor infrared", "gruneisen_parameter": 1.01, "slope_cm-1_per_GPa": 3.0, "kinetic_energy_and_motion": "O 98%"}, {"frequency_cm-1": 439, "symmetry": "B2g", "allowed_in": "Raman", "gruneisen_parameter": 1.0, "slope_cm-1_per_GPa": 3.1, "kinetic_energy_and_motion": "O 85%"}, {"frequency_cm-1": 449, "symmetry": "Ag", "allowed_in": "Raman", "gruneisen_parameter": 0.53, "slope_cm-1_per_GPa": 1.7, "kinetic_energy_and_motion": "O 71%, Ti 29%"}, {"frequency_cm-1": 451, "symmetry": "B1u", "allowed_in": "infrared", "gruneisen_parameter": 0.39, "slope_cm-1_per_GPa": 1.2, "kinetic_energy_and_motion": "O 63%, Ti 36%"}, {"frequency_cm-1": 454, "symmetry": "B2u", "allowed_in": "infrared", "gruneisen_parameter": 0.95, "slope_cm-1_per_GPa": 3.1, "kinetic_energy_and_motion": "O 99%"}, {"frequency_cm-1": 454, "symmetry": "B1u", "allowed_in": "infrared", "gruneisen_parameter": 0.79, "slope_cm-1_per_GPa": 2.5, "kinetic_energy_and_motion": "O 90%"}, {"frequency_cm-1": 455, "symmetry": "B3g", "allowed_in": "Raman", "gruneisen_parameter": 0.96, "slope_cm-1_per_GPa": 3.1, "kinetic_energy_and_motion": "O 99%"}, {"frequency_cm-1": 455, "symmetry": "Ag", "allowed_in": "Raman", "gruneisen_parameter": 0.84, "slope_cm-1_per_GPa": 2.7, "kinetic_energy_and_motion": "O 90%"}, {"frequency_cm-1": 468, "symmetry": "B2g", "allowed_in": "Raman", "gruneisen_parameter": 1.17, "slope_cm-1_per_GPa": 3.9, "kinetic_energy_and_motion": "O 95%"}, {"frequency_cm-1": 483, "symmetry": "B3u", "allowed_in": "infrared", "gruneisen_parameter": 0.61, "slope_cm-1_per_GPa": 2.1, "kinetic_energy_and_motion": "O 88%"}, {"frequency_cm-1": 499, "symmetry": "Ag", "allowed_in": "Raman", "gruneisen_parameter": 1.06, "slope_cm-1_per_GPa": 3.8, "kinetic_energy_and_motion": "O 87%"}, {"frequency_cm-1": 502, "symmetry": "B1u", "allowed_in": "infrared", "gruneisen_parameter": 0.96, "slope_cm-1_per_GPa": 3.4, "kinetic_energy_and_motion": "O 97%"}, {"frequency_cm-1": 502, "symmetry": "B2g", "allowed_in": "Raman", "gruneisen_parameter": 0.96, "slope_cm-1_per_GPa": 3.4, "kinetic_energy_and_motion": "O 96%"}, {"frequency_cm-1": 533, "symmetry": "B3u", "allowed_in": "infrared", "gruneisen_parameter": 1.06, "slope_cm-1_per_GPa": 4.0, "kinetic_energy_and_motion": "O 95%"}, {"frequency_cm-1": 555, "symmetry": "Ag", "allowed_in": "Raman", "gruneisen_parameter": 1.43, "slope_cm-1_per_GPa": 5.6, "kinetic_energy_and_motion": "O 79%, Ti 21%; stretches Ti–O"}, {"frequency_cm-1": 555, "symmetry": "B1u", "allowed_in": "infrared", "gruneisen_parameter": 1.43, "slope_cm-1_per_GPa": 5.6, "kinetic_energy_and_motion": "O 80%, Ti 20%; stretches Ti–O"}, {"frequency_cm-1": 580, "symmetry": "B2u", "allowed_in": "infrared", "gruneisen_parameter": 1.42, "slope_cm-1_per_GPa": 5.8, "kinetic_energy_and_motion": "O 98%; stretches Ti–O"}, {"frequency_cm-1": 580, "symmetry": "B3g", "allowed_in": "Raman", "gruneisen_parameter": 1.42, "slope_cm-1_per_GPa": 5.8, "kinetic_energy_and_motion": "O 98%; stretches Ti–O"}, {"frequency_cm-1": 586, "symmetry": "B1g", "allowed_in": "Raman", "gruneisen_parameter": 1.37, "slope_cm-1_per_GPa": 5.7, "kinetic_energy_and_motion": "O 98%; stretches Ti–O"}, {"frequency_cm-1": 586, "symmetry": "Au", "allowed_in": "neither Raman nor infrared", "gruneisen_parameter": 1.36, "slope_cm-1_per_GPa": 5.7, "kinetic_energy_and_motion": "O 98%; stretches Ti–O"}, {"frequency_cm-1": 611, "symmetry": "B3u", "allowed_in": "infrared", "gruneisen_parameter": 1.01, "slope_cm-1_per_GPa": 4.4, "kinetic_energy_and_motion": "O 76%, Ti 24%; stretches Ti–O"}, {"frequency_cm-1": 656, "symmetry": "B2g", "allowed_in": "Raman", "gruneisen_parameter": 0.92, "slope_cm-1_per_GPa": 4.3, "kinetic_energy_and_motion": "O 84%; stretches Ti–O"}, {"frequency_cm-1": 658, "symmetry": "Ag", "allowed_in": "Raman", "gruneisen_parameter": 1.05, "slope_cm-1_per_GPa": 4.9, "kinetic_energy_and_motion": "O 81%, Ti 19%; stretches Ti–O"}, {"frequency_cm-1": 685, "symmetry": "B1u", "allowed_in": "infrared", "gruneisen_parameter": 0.99, "slope_cm-1_per_GPa": 4.8, "kinetic_energy_and_motion": "O 97%; stretches Ti–O"}, {"frequency_cm-1": 697, "symmetry": "B2g", "allowed_in": "Raman", "gruneisen_parameter": 0.98, "slope_cm-1_per_GPa": 4.9, "kinetic_energy_and_motion": "O 79%, Ti 20%; stretches Ti–O"}, {"frequency_cm-1": 702, "symmetry": "B3u", "allowed_in": "infrared", "gruneisen_parameter": 1.0, "slope_cm-1_per_GPa": 5.0, "kinetic_energy_and_motion": "O 84%, Ti 15%; stretches Ti–O"}, {"frequency_cm-1": 791, "symmetry": "Ag", "allowed_in": "Raman", "gruneisen_parameter": 0.71, "slope_cm-1_per_GPa": 4.0, "kinetic_energy_and_motion": "O 82%, Ti 18%; stretches Ti–O"}, {"frequency_cm-1": 815, "symmetry": "B3u", "allowed_in": "infrared", "gruneisen_parameter": 0.74, "slope_cm-1_per_GPa": 4.3, "kinetic_energy_and_motion": "O 77%, Ti 22%; stretches Ti–O"}, {"frequency_cm-1": 830, "symmetry": "B2g", "allowed_in": "Raman", "gruneisen_parameter": 0.64, "slope_cm-1_per_GPa": 3.8, "kinetic_energy_and_motion": "O 77%, Ti 23%; stretches Ti–O"}, {"frequency_cm-1": 852, "symmetry": "B1u", "allowed_in": "infrared", "gruneisen_parameter": 0.67, "slope_cm-1_per_GPa": 4.1, "kinetic_energy_and_motion": "O 76%, Ti 24%; stretches Ti–O"}], "bulk_modulus_GPa": 141, "percent_change_of_axes_for_1_percent_of_volume": {"a": 0.43, "b": 0.28, "c": 0.28}}, "structure": {"cell": {"a": 10.486, "b": 3.744, "c": 11.336}, "sites": [["Gd", "4c", 0.1117, 0.25, 0.2222], ["Gd", "4c", 0.1368, 0.25, 0.5562], ["Ti", "4c", 0.177, 0.25, 0.8792], ["O", "4c", 0.0122, 0.25, 0.8447], ["O", "4c", 0.224, 0.25, 0.0405], ["O", "4c", 0.2601, 0.25, 0.73], ["O", "4c", 0.2651, 0.25, 0.3819], ["O", "4c", 0.4932, 0.25, 0.1046]], "relaxed_in": "r²SCAN", "starting_structure": "a calculated one from the Materials Project"}, "ground_state": {"method": "r²SCAN", "program": "dft", "energy_above_hull_meV_per_atom": 0, "magnetic_order": "antiferromagnetic", "kind_of_order_is_decided_in_this_method": false}, "notes_on_the_results": {"notes": ["A separate calculation of its harmonic spectrum, by frozen waves, found no imaginary mode at its own wavevectors.", "The remaining notes are on the crystal's structure and ground state.", "Learned potentials relaxed some other structures of this formula and put them higher, and DFT didn't calculate them, so one may still be lower.", "The magnetic order is undecided, since the lowest states are too close to rank with confidence.", "The gap depends on the order: in r²SCAN and on the same k-points, another state, with a net moment of 3.5 μB per formula unit, has a gap that is 0.05 eV narrower."]}, "run_times": {"this_property": ["r²SCAN relaxation in a fixed cell, 6 runs (32 atoms, 90 k-points, spin-polarised): from 1.9 min (3 steps) to 3.1 min (5 steps) on 16 vCPUs (AMD EPYC), summing to 16 min.", "r²SCAN finite-difference Γ-point phonons with their ground state, 3 runs (32 atoms, 24 k-points, spin-polarised): 36 to 49 min each on 16 vCPUs, summing to 2.2 h.", "Together these used 39 vCPU-hours."]}}